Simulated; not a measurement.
{"formula": "AgAuSb4", "space_group": "P2_1/c", "property": "band gap", "method": {"name": "HSE06, without phonons or spin–orbit coupling, but for the values that name the coupling", "program": "dft", "known_error": "In our tests HSE06 closed several narrow gaps, of up to 0.3 eV, and an optical one of 0.75 eV. A zero can also be false where the real crystal has a lower symmetry."}, "values": {"band_gap_eV": 0.0, "band_gap_with_spin_orbit_eV": 0.0}, "structure": {"cell": {"a": 6.725, "b": 6.712, "c": 6.7, "beta": 90.48}, "sites": [["Ag", "2a", 0, 0, 0], ["Au", "2d", 0.5, 0, 0.5], ["Sb", "4e", 0.1248, 0.1231, 0.3787], ["Sb", "4e", 0.377, 0.6237, 0.3745]], "relaxed_in": "r²SCAN+rVV10", "starting_structure": "a calculated one from the Alexandria database"}, "ground_state": {"method": "r²SCAN+rVV10", "program": "dft", "energy_above_hull_meV_per_atom": 74, "band_gap_eV": 0.0, "band_gap_with_spin_orbit_eV": 0.0, "magnetic_order": "none"}, "notes_on_the_results": {"notes": ["When HSE06 is made self-consistent with spin–orbit coupling, there is still no gap."]}, "run_times": {"this_property": ["HSE06 single point with band energies (12 atoms, 54 k-points, bands at 11 k-points): 36 s on 16 vCPUs (AMD EPYC).", "r²SCAN+SOC single point with band energies (12 atoms, 96 k-points, with a search for the band edges over many further k-points): 34 s on 16 vCPUs (AMD EPYC).", "HSE06+SOC single point with band energies (12 atoms, 54 k-points, bands at 4 k-points): 7.9 min on 16 vCPUs (Intel Xeon).", "r²SCAN single point (12 atoms, 36 k-points): 16 s on 4 vCPUs (Intel Xeon).", "r²SCAN single point (12 atoms, 288 k-points): 30 s on 16 vCPUs (Intel Xeon).", "r²SCAN single point with band energies (12 atoms, 150 k-points, bands at 236 k-points): 15 s on 16 vCPUs (AMD EPYC).", "Together these used 2.6 vCPU-hours."]}}